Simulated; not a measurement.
{"formula": "CaInF5", "space_group": "C2/c", "property": "point defect", "of": {"defect": "In vacancy"}, "method": {"name": "r²SCAN supercell at one k-point, searched from several starting structures in PBEsol, corrected for its size, and set against HSE06's band edges", "program": "VASP 6.6.1, with our DFT code for the band edges and the permittivity, and pydefect 0.10.1 for the correction"}, "notes": ["Charges from +1 to −3 were calculated, in a supercell of 70 atoms whose images lie 10.4 Å apart. There, at one mean-value k-point, away from Γ, VASP relaxed 34 defect structures with PBEsol, and then, with r²SCAN, the best at each charge that the defect held. A relaxation stops, often at its first step in the second functional, once it is predicted to gain under 4 meV more in the first or 8 meV in the second, and that gain is counted. One that runs out of steps may have up to 50 meV left. The size correction (after Kumagai and Oba) uses a static permittivity of 4.7 to 9.2 by axis.", "Each charge's spin was chosen at a k-point that splits degenerate levels, and in PBEsol unless another came close there, so a higher one may be the true one. Only the nearest neighbours are listed, so longer bonds may be left out.", "The remaining notes are on the crystal's structure and ground state.", "The gap of a halide in r²SCAN is typically 25 to 35% too narrow, by our tests."], "caution": "Some of these results are doubtful; see the notes after them.", "values": {"stable_charges": null, "transition_levels": null, "formation_energy_with_fermi_level_at_valence_band_top_eV": null, "formation_energy_with_fermi_level_in_mid_gap_eV": null}, "structure": {"cell": {"a": 9.325, "b": 6.735, "c": 7.945, "beta": 115.2}, "sites": [["Ca", "4e", 0, 0.4613, 0.25], ["In", "4a", 0, 0, 0], ["F", "4e", 0, 0.1044, 0.25], ["F", "8f", 0.0122, 0.3052, 0.9661], ["F", "8f", 0.2397, 0.025, 0.6255]], "relaxed_in": "r²SCAN", "starting_structure": "a calculated one, made by putting other elements into a structure from the Materials Project or the Crystallography Open Database and relaxing it with the learned potential PET-OMat"}, "ground_state": {"method": "r²SCAN", "program": "our DFT code", "energy_above_hull_meV_per_atom": 32, "magnetic_order": "none"}, "notes_on_the_results": {"notes": ["The band edges are HSE06's, by our DFT code, 7.4 eV apart. Aligned by the mean electrostatic potential, HSE06's valence-band top lies 1.06 eV below r²SCAN's, and its conduction-band bottom 0.37 eV above r²SCAN's, whose gap is 5.95 eV with the supercell's settings. Unless it is said below, a deep level stays put while those edges move, so its depth changes by that edge's shift.", "The defect's levels aren't settled, since at a charge of +1 and 0 a run didn't finish or didn't settle, and at a charge of −1 and −3 the whole cell rearranged. Started from the same rearrangement, the perfect supercell gains nothing that matters in PBEsol, so the rearrangement is the defect's own, and reaches too far for this cell.", "The study goes on without counting those runs of the defect, so none of the numbers below is settled. That leaves no calculated state at a charge of 0 and −3, though one there may be stable. It may lie far lower, so any formation energy below may be far too high, and any charge beyond those that were calculated is a guess. As the Fermi level rises through the gap, the defect's charge goes from +1 to −1, then −2. (+1/−1) isn't settled: at a charge of 0, a state that holds its hole may be missing. Whatever that state's energy, the charges +1 and −1 cross 2.19 eV above the valence-band top and 5.18 eV below the conduction-band bottom, so the acceptor level is at least that deep. The charge of +1 may not be stable at all, since the state at a charge of 0 may lie lower. (−1/−2) lies 3.79 eV above the valence-band top and 3.58 eV below the conduction-band bottom.", "At a charge of −2, with one unpaired electron and 95% of the atoms' spin on four F, one F atom nearby moves 1.4 Å, and then has 1 Ca at 2.20 Å, while one other F atom moves 1.3 Å. At a charge of −1, with two unpaired electrons and 98% of the atoms' spin on four F, its 6 nearest F (at first 2.03 to 2.11 Å away) move about 0.1 Å outwards. At a charge of +1, one F atom nearby moves 2.1 Å, into the empty site, and then has 2 F at 1.59 to 1.86 Å, while one other F atom moves 2.1 Å, and 4 atoms have between them formed 2 F–F bonds of 1.59 Å.", "Formation energy, not settled: 3.86 eV with the Fermi level in mid-gap (3.17 eV at the valence-band top and −3.41 eV at the conduction-band bottom), under the conditions of growth that favour the defect most, with a chemical potential, counted from the element at 0 K, of −7.95 eV for In, in equilibrium with F₂ gas at 1000 K and 1 bar and solid InF₃ from the Materials Project. Under the conditions that favour it least, it costs 7.90 eV more. Where the energy is below zero, the defect would form until it had moved the Fermi level. These energies put the crystal 32 meV per atom above its competing phases of other formulas, so it is taken as level with them, which narrows the chemical potentials' range or fixes them.", "At a charge of −2 the defect can capture a hole from the valence-band top, which frees 3.79 eV. Its luminescence isn't settled, since its levels aren't, so these numbers are only for information. The atoms then move, by 8.0 amu^½ Å in mass-weighted distance, and give 1.72 eV to phonons, so the emission peaks at 2.07 eV. Of that relaxation, 0.55 eV is the correction for the cell's size, mostly for the ions' polarisation beyond it. The motion and its forces are only those within the cell. By the forces that set off that motion, the phonons' mean energy is 24 meV, and so the Huang–Rhys factor is 71. That makes the band 0.48 eV wide at half its height in the cold, and 0.73 eV at 300 K. The two states' parabolas cross 0.62 eV up, which is the classical barrier to capture without light. Any error in HSE06's gap passes into these energies.", "At a charge of +1, 0, −1 and −3 at least one starting structure didn't settle, or rearranged the whole cell, and is left out. At a charge of −1 or above, the vacancy's holes can bond the anions around it in many ways. So further starting structures brought those anions together, or moved one towards the empty site. The most promising new structures, if any, were also relaxed in r²SCAN, and count where it finds them clearly lower. A still lower one isn't ruled out.", "These further numbers aren't settled. States at a charge of −1 and −3 aren't counted, since the whole cell rearranged. If they are counted, then by r²SCAN's own states, at +1, −1, −2 and −3, (+1/−1) lies 2.12 eV above the valence-band top, and (−1/−3) lies 3.20 eV above the valence-band top. The formation energy in mid-gap is then 2.74 eV, under the conditions of growth that favour the defect most.", "Another form of this crystal is 1 meV per atom lower, so this one may be unstable to a distortion that this supercell can't hold."], "on_the_method": {"known_error": "This sort of defect wasn't checked systematically, but donors' levels deeper than 0.1 eV were 0.4 eV from measured ones on average, and anion vacancies' 0.6 eV; formation energies were 0.5 eV off for Schottky and Frenkel pairs, nearly all in halides, and a like calculation of neutral oxygen vacancies was 0.8 eV off."}}, "run_times": {"this_property": ["Our DFT code, r²SCAN single point (14 atoms, 48 k-points): 11 s on 4 vCPUs (Intel Xeon).", "Our DFT code, HSE06 single point with band energies (14 atoms, 30 k-points, bands at 2 k-points): 34 s on 16 vCPUs (AMD EPYC).", "Our DFT code, r²SCAN single point with band energies (14 atoms, 98 k-points, bands at 4 k-points): 17 s on 4 vCPUs (Intel Xeon).", "Our DFT code, r²SCAN DFPT Γ-point phonons, permittivity and Born charges with their ground state (14 atoms, 48 k-points, further k-points of its own for the field's response): 26 s on 16 vCPUs (AMD EPYC).", "pydefect, finite-size charge corrections, 31 runs: 2 to 3 s each on 4 vCPUs, summing to 64 s.", "Its runs, timed or not, include those on the perfect crystal, and any on an element, but not those behind its hull of competing phases."]}}